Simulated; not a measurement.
{"material": "amorphous Ge₃₈La₃₁Nb₃₁ oxide", "family": "optical oxide films and glasses", "design": {"base": "La", "second": "Ge", "second_percent": 38, "third": "Nb", "third_percent": 31, "fourth": null, "fourth_percent": 0}, "nominal_atomic_percent": {"Ge": 12.67, "La": 10.33, "Nb": 10.33, "O": 66.67}, "method": "One cell of this glass, which learned potentials quenched from the melt and DFT then relaxed. One cell's values scatter about the glass's. Springs kept the hot anions from pairing. So fast a quench leaves more disorder than a real glass has, and the composition may really crystallise or unmix. VASP then calculated the cells in r²SCAN+rVV10 at one k-point, without spin. A cell counts as relaxed if no force is over 0.15 eV/Å. A learned potential proposes how the ions follow a strain or a field, and directions in which it slides are pinned. That can leave one cell's modulus a fifth too high. The moduli are Voigt's averages, an upper bound. Neighbours are counted within 1.32 times the cation's usual distance to its three nearest anions, and their means are over the cations. The mean bond length averages each kind of bond's median. The formation energy is from the elements' crystals and molecules, whose runs had their own cutoff and k-meshes, with no correction. The electrons' responses are plain r²SCAN's. The spectrum is of independent electrons on a finer mesh, with the empty bands raised by HSE06's shift. Tauc's line is fitted where α is 30,000 to 200,000 per cm, and no gap is given where it ends well below the cells' lowest transitions. The index is at 633 nm, from ε∞ in a finite field, with that spectrum's dispersion.", "check_against_measurements": {"summary": "Against measurements on dense films and bulk glasses of oxides and oxynitrides, this method's mean error, and its root-mean-square error in a change, were: density 1% low and 5% (45 cases); Young's modulus 18% low and 21% (29 cases); index 1% high and 3% (34 cases); dielectric constant κ 3% low and 37% (76 cases); Tauc gap 13% low and 23% (31 cases, and 1 with no value). Over amorphous materials of all sorts, they were 1% high and 2% for 50 bond lengths, and 1% high and 13% for 53 coordination numbers. No formation energy or thermal conductivity was compared.", "properties": {"density": {"bar": "met", "least_change_taken_as_resolved": "12%"}, "Young's modulus": {"bar": "missed, with an error in a change of 21% (23% among films), against a bar of 11% and 64% for predicting no change", "least_change_taken_as_resolved": "26%"}, "refractive index": {"bar": "missed, with an error in a change of 4.1% among films, against a bar of 3.5% and 19% for predicting no change", "least_change_taken_as_resolved": "7%"}, "dielectric constant κ": {"bar": "missed, with an error in a change of 37% (45% among films), against a bar of 15% and 90% for predicting no change", "least_change_taken_as_resolved": "57%"}, "Tauc gap": {"bar": "missed, with an error in a change of 23%, against a bar of 9% and 39% for predicting no change", "least_change_taken_as_resolved": "26%"}, "mean bond length": {"bar": "missed, with an error in a change of 2.7% among films, against a bar of 2% and 22% for predicting no change", "least_change_taken_as_resolved": "4%"}, "mean coordination number": {"bar": "missed, with an error in a change of 13% (15% among films), against a bar of 10% and 69% for predicting no change", "least_change_taken_as_resolved": "17%"}}}, "known_limit": "In the comparison with measurements, five of nine films with much La or Zr had a calculated κ of 1.6 to 1.8 times the measured one, though two of LaLuO₃ had a third too little. So a rise in κ that comes from adding either may not be real.", "atoms_in_the_cell": {"Ge": 12, "La": 10, "Nb": 10, "O": 64}, "density_g_per_cm3": 4.765, "youngs_modulus_gpa": 52.896, "mean_coordination": 5.531, "mean_bond_length_angstrom": 2.125, "formation_energy_ev_per_atom": -2.732, "bulk_modulus_gpa": 48.376, "shear_modulus_gpa": 20.07, "failures": [], "structure_from_the_learned_potential": {"cubic_cell_side_angstrom": 11.44, "positions_angstrom": {"Ge": [[10.269, 6.446, 6.505], [1.162, 2.368, 1.435], [7.167, 6.876, 6.443], [6.437, 2.713, 0.275], [4.246, 8.073, 6.056], [10.747, 7.837, 9.285], [1.778, 1.735, 4.425], [5.726, 7.305, 9.022], [1.878, 9.86, 7.736], [2.642, 10.445, 4.622], [6.425, 6.99, 2.442], [8.133, 5.382, 0.555]], "La": [[0.655, 0.099, 10.565], [3.642, 3.505, 10.373], [4.229, 0.451, 1.885], [11.088, 4.656, 10.728], [10.584, 4.474, 3.318], [7.787, 10.188, 10.521], [10.212, 0.293, 3.887], [7.158, 4.277, 8.591], [2.417, 6.993, 9.029], [4.387, 1.283, 6.632]], "Nb": [[4.295, 10.44, 10.154], [1.713, 7.018, 5.074], [6.44, 9.968, 4.465], [1.031, 9.298, 2.149], [10.221, 2.967, 6.425], [9.467, 1.46, 0.749], [2.001, 3.872, 7.326], [7.723, 0.429, 6.747], [3.224, 6.899, 1.0], [6.94, 4.157, 4.638]], "O": [[6.03, 3.046, 10.055], [1.642, 4.457, 9.127], [5.729, 2.915, 4.424], [7.266, 6.893, 0.898], [6.05, 11.178, 3.24], [6.049, 11.038, 6.181], [6.99, 5.666, 3.465], [3.558, 8.096, 11.159], [9.483, 1.189, 6.127], [9.624, 11.129, 0.3], [8.652, 3.504, 4.848], [7.576, 1.389, 0.21], [8.558, 5.036, 10.347], [11.429, 7.515, 5.863], [0.413, 3.925, 1.47], [8.053, 11.178, 8.368], [4.583, 7.261, 7.655], [1.746, 8.814, 4.321], [0.384, 2.775, 7.363], [8.739, 6.911, 5.729], [2.755, 5.438, 0.012], [6.556, 5.193, 6.257], [9.463, 8.79, 9.841], [2.708, 10.814, 6.449], [0.06, 1.004, 1.562], [5.599, 10.699, 0.092], [6.156, 8.129, 5.807], [6.752, 8.511, 3.189], [5.867, 8.906, 9.637], [7.284, 6.893, 8.194], [5.269, 5.815, 9.773], [3.673, 3.259, 7.968], [10.625, 4.849, 5.862], [4.6, 0.308, 8.934], [2.493, 2.707, 5.721], [9.225, 3.475, 7.823], [3.481, 0.648, 4.402], [9.299, 2.067, 2.5], [4.739, 6.705, 2.132], [0.309, 6.866, 10.355], [1.068, 5.789, 3.936], [2.52, 8.308, 6.749], [1.956, 5.621, 6.722], [10.35, 2.363, 10.854], [1.697, 7.47, 1.912], [2.321, 2.198, 2.751], [8.173, 10.596, 5.014], [9.671, 5.374, 1.344], [1.047, 0.093, 4.551], [4.841, 2.468, 0.896], [10.883, 9.706, 2.927], [4.346, 9.48, 4.864], [7.15, 4.039, 1.18], [0.04, 2.486, 4.489], [10.178, 6.45, 8.24], [0.99, 11.197, 8.42], [3.661, 6.802, 4.991], [0.759, 9.626, 0.405], [0.644, 8.545, 8.365], [2.548, 10.389, 2.646], [1.874, 2.248, 11.287], [6.829, 2.029, 7.021], [3.059, 9.373, 8.999], [3.009, 11.208, 11.244]]}}, "structure_relaxed_by_dft": {"cubic_cell_side_angstrom": 11.366, "positions_angstrom": {"Ge": [[10.209, 6.412, 6.442], [1.164, 2.347, 1.382], [7.098, 6.805, 6.425], [6.444, 2.679, 0.29], [4.195, 8.048, 6.022], [10.602, 7.765, 9.243], [1.797, 1.757, 4.363], [5.637, 7.23, 9.002], [1.759, 9.828, 7.624], [2.635, 10.396, 4.572], [6.363, 6.906, 2.441], [8.149, 5.376, 0.54]], "La": [[0.649, 0.126, 10.399], [3.683, 3.57, 10.281], [4.252, 0.464, 1.883], [11.128, 4.604, 10.668], [10.442, 4.465, 3.296], [7.686, 10.075, 10.553], [10.141, 0.24, 3.905], [7.25, 4.194, 8.522], [2.34, 6.997, 8.967], [4.43, 1.299, 6.546]], "Nb": [[4.221, 10.401, 10.087], [1.692, 6.971, 4.986], [6.438, 9.887, 4.471], [1.012, 9.284, 2.081], [10.246, 2.903, 6.393], [9.422, 1.413, 0.743], [2.067, 3.893, 7.225], [7.736, 0.374, 6.783], [3.147, 6.859, 1.002], [6.871, 4.066, 4.643]], "O": [[6.068, 3.036, 9.992], [1.684, 4.496, 9.02], [5.656, 2.801, 4.516], [7.179, 6.828, 0.874], [6.081, 11.125, 3.255], [6.054, 10.932, 6.202], [6.932, 5.561, 3.445], [3.488, 8.07, 11.092], [9.484, 1.133, 6.14], [9.598, 11.025, 0.238], [8.591, 3.435, 4.862], [7.506, 1.284, 0.264], [8.578, 5.028, 10.263], [11.322, 7.505, 5.753], [0.354, 3.867, 1.5], [8.049, 11.067, 8.411], [4.5, 7.228, 7.626], [1.722, 8.79, 4.275], [0.504, 2.738, 7.303], [8.659, 6.854, 5.683], [2.635, 5.399, 0.028], [6.489, 5.121, 6.239], [9.28, 8.629, 9.847], [2.696, 10.782, 6.404], [0.088, 0.959, 1.501], [5.507, 10.599, 0.141], [6.099, 8.071, 5.788], [6.723, 8.43, 3.183], [5.766, 8.85, 9.581], [7.198, 6.813, 8.184], [5.109, 5.767, 9.766], [3.733, 3.282, 7.878], [10.563, 4.799, 5.833], [4.594, 0.326, 8.869], [2.538, 2.778, 5.613], [9.295, 3.377, 7.843], [3.481, 0.675, 4.352], [9.251, 1.986, 2.513], [4.67, 6.649, 2.121], [0.286, 6.834, 10.303], [1.051, 5.709, 3.885], [2.46, 8.282, 6.709], [1.935, 5.647, 6.637], [10.245, 2.355, 10.763], [1.625, 7.446, 1.912], [2.336, 2.199, 2.684], [8.175, 10.468, 5.05], [9.67, 5.48, 1.348], [1.056, 0.108, 4.492], [4.829, 2.514, 0.906], [10.775, 9.634, 2.863], [4.329, 9.456, 4.827], [7.276, 3.952, 1.18], [0.05, 2.478, 4.485], [10.084, 6.374, 8.174], [0.768, 11.142, 8.22], [3.642, 6.78, 4.929], [0.764, 9.581, 0.325], [0.53, 8.496, 8.277], [2.559, 10.33, 2.589], [1.803, 2.358, 11.116], [6.861, 1.99, 7.037], [2.884, 9.43, 8.98], [2.972, 11.251, 11.172]]}}, "run_times": ["melt and quench on the learned potential PET-MAD-S 1.6 (with VASP's single points, to correct its pressure), 6 runs (96 to 99 atoms): 6,222 to 9,520 s each on 4 vCPUs (AMD EPYC).", "r²SCAN+rVV10 relaxation in VASP, 6 runs (96 to 99 atoms): 1,460 to 3,120 s each on 16 vCPUs (AMD EPYC, Intel Xeon).", "r²SCAN response to a field in VASP, 4 runs (96 to 99 atoms): 3,775 to 6,387 s each on 16 vCPUs (AMD EPYC).", "r²SCAN+rVV10 force constants in VASP, 4 runs (96 to 99 atoms): 1,272 to 2,353 s each on 16 vCPUs (AMD EPYC, Intel Xeon).", "r²SCAN+rVV10 elastic constants in VASP, 6 runs (96 to 99 atoms): 2,250 to 4,615 s each on 16 vCPUs (AMD EPYC, Intel Xeon).", "HSE06 levels in VASP, 4 runs (96 to 99 atoms): 366 to 473 s each on 16 vCPUs (AMD EPYC, Intel Xeon).", "r²SCAN optical spectrum in VASP, 4 runs (96 to 99 atoms): 1,115 to 1,600 s each on 16 vCPUs (AMD EPYC, Intel Xeon).", "r²SCAN response to a field in VASP (again, by damped steps, as the Born charges had missed their sum rule), 2 runs (96 atoms): 2,942 to 8,884 s each on 16 vCPUs (AMD EPYC, Intel Xeon)."]}